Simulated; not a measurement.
{"formula": "Sc4Ir2PdGa", "space_group": "R-3m", "property": "plasma frequency and Fermi velocity", "method": {"name": "r²SCAN", "program": "The DFT code and BoltzTraP2 26.3.1", "known_error": "In our tests on 28 metals, its plasma frequencies missed the measured ones by 13% in the median and were mostly too high, most of all in the magnets Fe and FeSn, at 1.7 and 2.6 times the measured."}, "notes": ["BoltzTraP2 interpolated the bands from 1030 irreducible k-points. The sums over the Fermi surface are at 300 K, without spin–orbit coupling. The plasma frequency is Drude's, unscreened. All electrons are taken to have one mean free path λ, which isn't calculated. Correlations that make electrons heavier are left out."], "structure": {"cell": {"a": 4.61, "c": 22.676}, "sites": [["Sc", "6c", 0, 0, 0.1234], ["Sc", "6c", 0, 0, 0.3737], ["Ir", "6c", 0, 0, 0.249], ["Pd", "3a", 0, 0, 0], ["Ga", "3b", 0, 0, 0.5]], "relaxed_in": "r²SCAN", "starting_structure": "a calculated one from the Alexandria database"}, "values": {"plasma_frequency_eV": 4.76, "rms_fermi_velocity_1e5_m_per_s": 5.37, "resistivity_times_mean_free_path_1e-16_ohm_m2": 12.4, "lowest_plasma_frequency_eV": 4.37, "highest_plasma_frequency_eV": 4.95, "resistivity_times_mean_free_path_along_best_axis_1e-16_ohm_m2": 11.5, "resistivity_times_mean_free_path_along_worst_axis_1e-16_ohm_m2": 14.8}, "ground_state": {"method": "r²SCAN", "program": "dft", "energy_above_hull_meV_per_atom": 27, "magnetic_order": "none"}, "notes_on_the_results": {"notes": ["The plasma frequency is 4.95 eV in the ab plane and 4.37 along c, with a root mean square of 4.76. On their own k-mesh, these sums have 0.52 states per eV and atom at the Fermi level.", "The resistivity times λ is 11.5 × 10⁻¹⁶ Ω m² in the ab plane and 14.8 along c, with a harmonic mean of 12.4."]}, "run_times": {"this_property": ["r²SCAN single point with band energies, 2 runs (8 atoms, 392 k-points): 19 s (bands at 58 k-points) and 28 s (bands at 144 k-points) on 4 vCPUs (AMD EPYC).", "r²SCAN single point with band energies, 5 runs (8 atoms, 392 k-points): from 12 s (bands at 320 k-points) to 20 s (bands at 1,030 k-points) on 16 vCPUs (AMD EPYC), summing to 74 s.", "BoltzTraP2, band interpolation and Boltzmann transport, 4 runs (8 atoms): from 6 s (4 bands, 58 irreducible k-points) to 10 s (5 bands, 1,030 irreducible k-points) on 4 vCPUs (AMD EPYC), summing to 31 s.", "Together these used 25 vCPU-minutes."]}}